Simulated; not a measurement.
{"formula": "Pb2TiO4", "space_group": "Pnma", "property": "Seebeck coefficient against doping and temperature", "of": {"carriers": "electrons"}, "method": {"name": "Boltzmann equation at a constant relaxation time, on r²SCAN's bands with spin–orbit coupling", "program": "The DFT code and BoltzTraP2 26.3.1", "known_error": "In our only tests with gaps over 1 eV in r²SCAN, on three oxides and TiCoSb, whose gaps reach 2.2 eV, it fell short of all 14 measured coefficients, typically by a third. Our checks add no k-points between the lines that a note describes, so a value can occasionally be off by several times what they show, above all where many bands cross near an edge, as in a supercell."}, "notes": ["Each mass is that of one parabolic band with as many electrons and the same conductivity or Seebeck coefficient.", "The values without an axis are for grains of all orientations side by side.", "While one sign of carrier conducts, the coefficient depends on how the relaxation time changes with energy, and not on its length. The second set of values has scattering in proportion to the density of states, which in doped crystals missed measurements by more, nearly always falling short, and sometimes had the wrong sign.", "The highest power factor is sought among the dopings of 10¹⁷ to 10²¹ per cm³ that give the coefficient the carriers' own sign, and leave the Fermi level within 0.5 eV of the gap.", "Doping only moves the Fermi level in the static crystal's bands, which is crude at 10²¹ per cm³. Phonon drag and polarons are left out, and whether the crystal can be so doped or so heated isn't calculated.", "The remaining notes are on the crystal's structure and ground state.", "The gap in r²SCAN is typically 20 to 30% too narrow, by our tests.", "With spin–orbit coupling a gap in r²SCAN is usually too narrow, so it needn't be nearer the real one than the gap without."], "caution": "The crystal's structure or ground state is in some doubt; see the notes after the results.", "values": {"net_doping_per_cm3": [1e+18, 1e+19, 1e+20, 1e+21], "seebeck_coefficient_microvolt_per_K": {"300 K": [-560, -363, -179, -55], "600 K": [-661, -463, -270, -105], "900 K": [-715, -517, -321, -138]}, "seebeck_coefficient_with_scattering_by_density_of_states_microvolt_per_K": {"300 K": [-498, -301, -116, -2], "600 K": [-591, -393, -199, -46], "900 K": [-652, -454, -258, -90]}, "seebeck_coefficient_by_axis_microvolt_per_K": {"a": {"300 K": [-553, -356, -169, -37], "600 K": [-641, -443, -249, -78], "900 K": [-689, -491, -294, -108]}, "b": {"300 K": [-565, -368, -185, -70], "600 K": [-679, -481, -289, -132], "900 K": [-742, -544, -348, -168]}, "c": {"300 K": [-565, -368, -185, -58], "600 K": [-665, -467, -274, -102], "900 K": [-714, -516, -319, -131]}}, "conductivity_over_relaxation_time_1e18_per_ohm_m_s": {"300 K": [0.026, 0.26, 2.4, 14], "600 K": [0.018, 0.18, 1.7, 12], "900 K": [0.013, 0.13, 1.3, 10]}, "conductivity_over_relaxation_time_by_axis_1e18_per_ohm_m_s": {"a": {"300 K": [0.031, 0.3, 2.8, 13], "600 K": [0.019, 0.19, 1.8, 11], "900 K": [0.013, 0.13, 1.2, 8.4]}, "b": {"300 K": [0.021, 0.21, 2.0, 13], "600 K": [0.016, 0.16, 1.5, 12], "900 K": [0.013, 0.13, 1.3, 11]}, "c": {"300 K": [0.027, 0.27, 2.5, 17], "600 K": [0.019, 0.19, 1.9, 14], "900 K": [0.015, 0.14, 1.4, 11]}}, "fermi_level_above_the_conduction_band_bottom_eV": {"300 K": [-0.11, -0.05, 0.03, 0.15], "600 K": [-0.28, -0.16, -0.04, 0.13], "900 K": [-0.48, -0.3, -0.12, 0.09]}, "conductivity_mass_in_electron_masses": {"300 K": [1.1, 1.1, 1.2, 2.0], "600 K": [1.6, 1.6, 1.6, 2.3], "900 K": [2.1, 2.1, 2.2, 2.7]}, "seebeck_mass_in_electron_masses": {"300 K": [1.7, 1.7, 1.7, 1.9], "600 K": [1.8, 1.8, 1.8, 1.9], "900 K": [1.9, 1.9, 1.9, 1.8]}, "highest_power_factor_over_relaxation_time_1e10_W_per_m_K2_s": {"300 K": 8.0, "600 K": 16, "900 K": 21}, "doping_at_that_power_factor_per_cm3": {"300 K": 1e+20, "600 K": 4e+20, "900 K": 6e+20}, "seebeck_coefficient_at_that_power_factor_microvolt_per_K": {"300 K": -152, "600 K": -167, "900 K": -178}, "gap_of_these_bands_eV": 2.61}, "structure": {"cell": {"a": 11.866, "b": 7.437, "c": 5.643}, "sites": [["Pb", "4a", 0, 0, 0], ["Pb", "4c", 0.2194, 0.25, 0.4924], ["Ti", "4c", 0.4015, 0.25, 0.9314], ["O", "4c", 0.0416, 0.25, 0.708], ["O", "4c", 0.4111, 0.25, 0.2548], ["O", "8d", 0.1672, 0.5589, 0.2909]], "relaxed_in": "r²SCAN", "starting_structure": "a calculated one from the Alexandria database"}, "ground_state": {"method": "r²SCAN", "program": "dft", "energy_above_hull_meV_per_atom": 104, "magnetic_order": "none"}, "notes_on_the_results": {"notes": ["The bands have a gap of 2.61 eV, against a gap of 2.85 eV without spin–orbit coupling.", "Within 0.3 eV of their bottom, the conduction bands have minima at the zone-boundary point k = (0.5, 0, 0.5) (one valley, shared by 2 bands) and at the zone-boundary point k = (0, 0.5, 0.5) (one valley, 0.21 eV higher). Here k is in the reciprocal axes of the conventional cell. Valleys with a barrier of under 15 meV between them count as one. Where two bands cross, the interpolation can make the crossing look like a valley.", "The sums count the calculated bands' states within 1.2 eV of the band edges, with BoltzTraP2's limit on the Fermi function's argument (fd._FD_XMAX) set to 60. For the second set, our script finds the mean squared velocity at each energy in bins of 0.005 meV, on up to eight randomly shifted k-meshes.", "BoltzTraP2 interpolated the bands from 666 k-points that symmetry leaves distinct, and misses further points near the edges by about 1 meV. The crystal's lattice planes lie up to 11.9 Å apart, so each k-point near a band edge was put on a line of 16 across the zone, at right angles to those planes. As a check, the sums were repeated with lines of half as many, and with a Fourier series that is smoother from one line to the next, each time with other random shifts. That changes the given tables of Seebeck coefficients and conductivities by 1% or less, with a coefficient's size taken as at least 86 μV/K and at most 500.", "The remaining notes are on the crystal's structure and ground state.", "Another structure of this formula, one built by analogy in space group P4_2/mbc, lies 84 meV per atom below the crystal."]}, "run_times": {"this_property": ["r²SCAN+SOC single point with band energies, 3 runs (28 atoms, 16 k-points): from 79 s (bands at 55 k-points) to 2.9 min (bands at 140 k-points) on 16 vCPUs (Intel Xeon), summing to 5.8 min.", "r²SCAN+SOC single point with band energies, 4 runs (28 atoms, 16 k-points): from 1.9 min (bands at 123 k-points) to 15 min (bands at 124 k-points) on 16 vCPUs (Intel Xeon), summing to 25 min.", "BoltzTraP2, band interpolation and Boltzmann transport, 3 runs (28 atoms, 16 bands): from 17 s (358 irreducible k-points) to 31 s (666 irreducible k-points) on 4 vCPUs (AMD EPYC), summing to 66 s.", "BoltzTraP2, band interpolation and search for valleys (28 atoms, 16 bands, 179 irreducible k-points): 3 s on 4 vCPUs (AMD EPYC).", "Together these used 8.3 vCPU-hours."]}}